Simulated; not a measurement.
{"formula": "BiMg2InO6", "space_group": "R3", "property": "Seebeck coefficient against doping and temperature", "of": {"carriers": "electrons"}, "method": {"name": "Boltzmann equation at a constant relaxation time, on HSE06's bands with spin–orbit coupling, as our own script fitted them to its levels and r²SCAN's", "program": "The DFT code and BoltzTraP2 26.3.1", "known_error": "In our only tests with gaps over 1 eV in r²SCAN, on three oxides and TiCoSb, whose gaps reach 2.2 eV, it fell short of all 14 measured coefficients, typically by a third."}, "notes": ["BoltzTraP2 interpolated the bands from 230 k-points that symmetry leaves distinct, and misses further points near the edges by about 3 meV.", "Each mass is that of one parabolic band with as many electrons and the same conductivity or Seebeck coefficient.", "The values without an axis are for grains of all orientations side by side.", "While one sign of carrier conducts, the coefficient depends on how the relaxation time changes with energy, and not on its length. The second set of values has scattering in proportion to the density of states, which in doped crystals missed measurements by more, nearly always falling short, and sometimes had the wrong sign.", "The highest power factor is sought among the dopings of 10¹⁷ to 10²¹ per cm³ that give the coefficient the carriers' own sign, and leave the Fermi level within 0.5 eV of the gap.", "Doping only moves the Fermi level in the static crystal's bands, which is crude at 10²¹ per cm³. Phonon drag and polarons are left out, and whether the crystal can be so doped or so heated isn't calculated.", "The remaining notes are on the crystal's structure and ground state.", "The gap of an oxide of Zn, Cd, In or tetravalent Sn in r²SCAN is often half the real one."], "caution": "Some of these results are doubtful; see the notes after them.", "values": {"net_doping_per_cm3": [1e+18, 1e+19, 1e+20, 1e+21], "seebeck_coefficient_microvolt_per_K": {"300 K": [-359, -174, -51, null], "600 K": [-451, -257, -97, null], "900 K": [-506, -310, -136, null]}, "seebeck_coefficient_with_scattering_by_density_of_states_microvolt_per_K": {"300 K": [-308, -131, -27, null], "600 K": [-397, -206, -57, null], "900 K": [-449, -254, -86, null]}, "seebeck_coefficient_by_axis_microvolt_per_K": {"a": {"300 K": [-359, -174, -51, null], "600 K": [-450, -257, -97, null], "900 K": [-505, -310, -135, null]}, "c": {"300 K": [-360, -174, -51, null], "600 K": [-451, -258, -98, null], "900 K": [-507, -312, -137, null]}}, "conductivity_over_relaxation_time_1e18_per_ohm_m_s": {"300 K": [0.077, 0.76, 6.7, null], "600 K": [0.073, 0.72, 6.5, null], "900 K": [0.069, 0.68, 6.3, null]}, "conductivity_over_relaxation_time_by_axis_1e18_per_ohm_m_s": {"a": {"300 K": [0.078, 0.76, 6.7, null], "600 K": [0.073, 0.72, 6.5, null], "900 K": [0.069, 0.68, 6.2, null]}, "c": {"300 K": [0.076, 0.75, 6.7, null], "600 K": [0.072, 0.71, 6.5, null], "900 K": [0.068, 0.68, 6.3, null]}}, "fermi_level_above_the_conduction_band_bottom_eV": {"300 K": [-0.04, 0.03, 0.2, null], "600 K": [-0.14, -0.01, 0.19, null], "900 K": [-0.26, -0.08, 0.17, null]}, "conductivity_mass_in_electron_masses": {"300 K": [0.36, 0.37, 0.42, null], "600 K": [0.39, 0.39, 0.43, null], "900 K": [0.41, 0.41, 0.45, null]}, "seebeck_mass_in_electron_masses": {"300 K": [0.35, 0.35, 0.37, null], "600 K": [0.36, 0.36, 0.37, null], "900 K": [0.37, 0.37, 0.38, null]}, "highest_power_factor_over_relaxation_time_1e10_W_per_m_K2_s": {"300 K": 2.4, "600 K": 6.5, "900 K": 12}, "doping_at_that_power_factor_per_cm3": {"300 K": 2e+19, "600 K": 5e+19, "900 K": 1e+20}, "seebeck_coefficient_at_that_power_factor_microvolt_per_K": {"300 K": -132, "600 K": -135, "900 K": -138}, "gap_of_these_bands_eV": 2.62}, "structure": {"cell": {"a": 5.339, "c": 14.292}, "sites": [["Bi", "3a", 0, 0, 0], ["Mg", "3a", 0, 0, 0.2075], ["Mg", "3a", 0, 0, 0.7063], ["In", "3a", 0, 0, 0.4935], ["O", "9b", 0.0332, 0.3615, 0.2709], ["O", "9b", 0.0457, 0.6826, 0.7693]], "relaxed_in": "r²SCAN", "starting_structure": "a calculated one from the Alexandria database"}, "ground_state": {"method": "r²SCAN", "program": "dft", "energy_above_hull_meV_per_atom": 0, "magnetic_order": "none"}, "notes_on_the_results": {"notes": ["The bands are r²SCAN's, corrected by a fit to HSE06's own levels at 54 k-points. Near the edges the fit misses a point that is left out of it by about 6 meV, on average.", "The bands have a gap of 2.62 eV, against a gap of 1.76 eV in r²SCAN with spin–orbit coupling.", "Within 0.3 eV of their bottom, the conduction bands have minima at Γ (one valley).", "A null Seebeck coefficient at one doping is where the Fermi level would lie over 0.5 eV beyond the gap, which wasn't calculated."]}, "run_times": {"this_property": ["r²SCAN+SOC single point with band energies, 5 runs (10 atoms, 98 k-points): from 7 s (bands at 6 k-points) to 23 s (bands at 153 k-points) on 16 vCPUs (AMD EPYC), summing to 67 s.", "Gaussian-process model of a hybrid's correction to the bands, 3 runs: 2 to 3 s each on 4 vCPUs (AMD EPYC), summing to 7 s.", "HSE06+SOC single point with band energies, 2 runs (10 atoms, 3×3×3 k-mesh, light settings): 1.7 min (bands at 20 k-points) and 1.9 min (bands at 28 k-points) on 16 vCPUs (AMD EPYC).", "BoltzTraP2, band interpolation and Boltzmann transport (10 atoms, 20 bands, 230 irreducible k-points): 17 s on 4 vCPUs (AMD EPYC).", "BoltzTraP2, band interpolation and search for valleys (10 atoms, 20 bands, 230 irreducible k-points): 8 s on 4 vCPUs (AMD EPYC).", "Together these used 78 vCPU-minutes."]}}